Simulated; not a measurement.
{"material": "amorphous Sn₇₀Al₃₀ oxide", "family": "amorphous oxide semiconductors", "design": {"base": "Sn", "second": "Al", "second_percent": 30, "third": null, "third_percent": 0, "fourth": null, "fourth_percent": 0}, "nominal_atomic_percent": {"Al": 10.53, "O": 64.91, "Sn": 24.56}, "method": "One cell of this glass, which learned potentials quenched from the melt and DFT then relaxed. One cell's values scatter about the glass's. Springs kept the hot anions from pairing. So fast a quench leaves more disorder than a real glass has, and the composition may really crystallise or unmix. VASP then calculated the cells in r²SCAN+rVV10 at one k-point, without spin. A cell counts as relaxed if no force is over 0.15 eV/Å. A learned potential proposes how the ions follow a strain or a field, and directions in which it slides are pinned. That can leave one cell's modulus a fifth too high. The moduli are Voigt's averages, an upper bound. Neighbours are counted within 1.32 times the cation's usual distance to its three nearest anions, and their means are over the cations. The mean bond length averages each kind of bond's median. The formation energy is from the elements' crystals and molecules, whose runs had their own cutoff and k-meshes, with no correction. The electrons' responses are plain r²SCAN's. The spectrum is of independent electrons on a finer mesh, with the empty bands raised by HSE06's shift. Tauc's line is fitted where α is 30,000 to 200,000 per cm, and no gap is given where it ends well below the cells' lowest transitions. The index is at 633 nm, from ε∞ in a finite field, with that spectrum's dispersion.", "check_against_measurements": {"summary": "Against measurements on dense films and bulk glasses of oxides and oxynitrides, this method's mean error, and its root-mean-square error in a change, were: density 1% low and 5% (45 cases); Young's modulus 18% low and 21% (29 cases); index 1% high and 3% (34 cases); dielectric constant κ 3% low and 37% (76 cases); Tauc gap 13% low and 23% (31 cases, and 1 with no value). Over amorphous materials of all sorts, they were 1% high and 2% for 50 bond lengths, and 1% high and 13% for 53 coordination numbers. No formation energy or thermal conductivity was compared.", "properties": {"density": {"bar": "met", "least_change_taken_as_resolved": "12%"}, "Young's modulus": {"bar": "missed, with an error in a change of 21% (23% among films), against a bar of 11% and 64% for predicting no change", "least_change_taken_as_resolved": "26%"}, "refractive index": {"bar": "missed, with an error in a change of 4.1% among films, against a bar of 3.5% and 19% for predicting no change", "least_change_taken_as_resolved": "7%"}, "dielectric constant κ": {"bar": "missed, with an error in a change of 37% (45% among films), against a bar of 15% and 90% for predicting no change", "least_change_taken_as_resolved": "57%"}, "mean bond length": {"bar": "missed, with an error in a change of 2.7% among films, against a bar of 2% and 22% for predicting no change", "least_change_taken_as_resolved": "4%"}, "mean coordination number": {"bar": "missed, with an error in a change of 13% (15% among films), against a bar of 10% and 69% for predicting no change", "least_change_taken_as_resolved": "17%"}}}, "atoms_in_the_cell": {"Al": 10, "O": 65, "Sn": 25}, "density_g_per_cm3": 6.005, "youngs_modulus_gpa": 167.913, "mean_coordination": 5.657, "mean_bond_length_angstrom": 2.019, "formation_energy_ev_per_atom": -2.114, "bulk_modulus_gpa": 144.658, "shear_modulus_gpa": 64.259, "failures": [], "structure_from_the_learned_potential": {"cubic_cell_side_angstrom": 10.587, "positions_angstrom": {"Al": [[5.476, 1.052, 4.242], [2.696, 8.716, 5.31], [9.106, 0.243, 8.099], [2.838, 4.039, 0.111], [3.335, 4.933, 5.973], [6.36, 3.698, 7.735], [1.273, 6.456, 7.011], [9.442, 5.283, 4.806], [3.908, 5.868, 8.858], [3.048, 2.868, 4.32]], "O": [[10.38, 2.271, 2.605], [1.445, 4.832, 6.318], [3.987, 2.866, 1.126], [10.026, 6.41, 6.019], [1.757, 8.181, 6.719], [2.296, 5.541, 9.634], [5.727, 9.804, 8.532], [7.461, 0.578, 7.274], [6.815, 3.225, 6.089], [3.462, 9.409, 1.075], [1.266, 3.298, 0.509], [9.469, 2.523, 0.085], [9.431, 3.637, 5.413], [4.655, 7.133, 3.095], [7.032, 8.013, 6.318], [6.902, 10.576, 4.825], [8.324, 10.422, 1.848], [1.754, 10.241, 5.287], [9.628, 8.459, 4.526], [5.179, 0.243, 2.781], [7.605, 2.961, 8.752], [10.581, 5.636, 3.442], [5.551, 5.196, 8.212], [7.271, 5.026, 0.065], [7.734, 5.594, 4.284], [9.678, 1.55, 6.945], [4.776, 0.768, 5.949], [5.185, 5.44, 5.405], [4.834, 2.701, 3.955], [3.14, 10.367, 8.098], [7.026, 7.981, 3.384], [0.151, 0.291, 8.992], [8.178, 5.616, 8.201], [9.146, 7.575, 1.934], [10.345, 8.653, 10.509], [2.786, 2.83, 9.176], [8.704, 4.258, 2.13], [8.213, 0.056, 9.724], [7.975, 8.065, 9.001], [9.758, 9.367, 7.258], [3.006, 4.69, 4.208], [2.66, 1.463, 3.137], [1.58, 1.557, 7.306], [0.024, 3.563, 8.505], [2.173, 4.965, 1.701], [1.934, 0.781, 0.401], [9.429, 0.577, 4.392], [3.196, 6.159, 7.235], [2.04, 7.538, 4.142], [6.935, 7.532, 0.661], [1.32, 2.527, 4.836], [4.484, 8.631, 5.575], [0.139, 6.792, 8.341], [4.777, 7.402, 9.317], [3.589, 3.197, 6.161], [7.385, 2.318, 3.692], [1.476, 7.43, 1.539], [6.042, 4.887, 2.448], [4.893, 0.482, 10.4], [5.313, 2.35, 8.34], [10.116, 5.45, 0.218], [0.657, 9.764, 2.605], [2.109, 8.483, 9.613], [6.788, 2.146, 0.719], [4.423, 4.98, 10.459]], "Sn": [[8.989, 4.198, 9.553], [0.455, 3.112, 6.562], [0.885, 6.824, 10.17], [5.709, 3.819, 0.784], [6.66, 6.561, 9.376], [1.194, 10.03, 7.376], [6.27, 4.065, 4.319], [7.662, 6.195, 2.148], [8.992, 7.457, 7.349], [0.817, 0.855, 3.807], [5.778, 7.261, 4.77], [0.17, 4.236, 1.871], [4.06, 9.295, 9.642], [8.273, 1.825, 5.567], [6.532, 1.094, 9.367], [8.254, 9.566, 3.688], [3.821, 0.871, 1.523], [8.5, 2.072, 1.855], [2.997, 6.219, 2.904], [8.417, 8.938, 0.32], [5.986, 9.827, 6.585], [0.218, 7.72, 3.162], [1.445, 9.484, 0.742], [3.579, 1.76, 7.558], [0.923, 2.029, 9.651]]}}, "structure_relaxed_by_dft": {"cubic_cell_side_angstrom": 10.576, "positions_angstrom": {"Al": [[5.459, 1.037, 4.24], [2.698, 8.707, 5.307], [9.093, 0.243, 8.098], [2.834, 4.036, 0.112], [3.334, 4.933, 5.963], [6.346, 3.698, 7.724], [1.258, 6.452, 6.99], [9.433, 5.276, 4.801], [3.9, 5.867, 8.842], [3.051, 2.868, 4.311]], "O": [[10.375, 2.271, 2.606], [1.445, 4.827, 6.303], [3.982, 2.866, 1.124], [10.025, 6.403, 6.009], [1.752, 8.177, 6.712], [2.29, 5.53, 9.619], [5.725, 9.783, 8.53], [7.454, 0.578, 7.264], [6.813, 3.223, 6.086], [3.461, 9.393, 1.07], [1.259, 3.298, 0.51], [9.451, 2.51, 0.08], [9.425, 3.629, 5.4], [4.667, 7.126, 3.086], [7.031, 8.002, 6.32], [6.89, 10.566, 4.822], [8.328, 10.417, 1.845], [1.75, 10.226, 5.274], [9.612, 8.445, 4.538], [5.19, 0.233, 2.768], [7.587, 2.961, 8.748], [10.565, 5.634, 3.438], [5.538, 5.192, 8.201], [7.26, 5.025, 0.062], [7.725, 5.586, 4.287], [9.668, 1.553, 6.946], [4.764, 0.762, 5.946], [5.178, 5.432, 5.406], [4.833, 2.691, 3.955], [3.134, 10.352, 8.089], [7.025, 7.972, 3.392], [0.149, 0.29, 8.985], [8.164, 5.608, 8.178], [9.141, 7.572, 1.937], [10.334, 8.651, 10.498], [2.78, 2.818, 9.169], [8.692, 4.256, 2.124], [8.198, 0.054, 9.714], [7.975, 8.053, 9.001], [9.745, 9.356, 7.256], [3.014, 4.691, 4.195], [2.666, 1.457, 3.136], [1.58, 1.548, 7.284], [0.024, 3.562, 8.496], [2.176, 4.953, 1.699], [1.92, 0.778, 0.409], [9.423, 0.582, 4.39], [3.186, 6.161, 7.222], [2.048, 7.523, 4.142], [6.916, 7.532, 0.667], [1.327, 2.524, 4.83], [4.482, 8.618, 5.572], [0.132, 6.785, 8.329], [4.769, 7.396, 9.31], [3.59, 3.2, 6.156], [7.382, 2.317, 3.687], [1.48, 7.418, 1.538], [6.034, 4.875, 2.446], [4.878, 0.49, 10.38], [5.306, 2.346, 8.325], [10.1, 5.449, 0.221], [0.657, 9.751, 2.601], [2.106, 8.475, 9.591], [6.78, 2.142, 0.725], [4.416, 4.981, 10.448]], "Sn": [[8.977, 4.197, 9.54], [0.46, 3.109, 6.554], [0.882, 6.818, 10.153], [5.702, 3.817, 0.78], [6.648, 6.558, 9.367], [1.186, 10.022, 7.366], [6.264, 4.057, 4.316], [7.651, 6.194, 2.147], [8.975, 7.448, 7.335], [0.819, 0.854, 3.801], [5.78, 7.247, 4.772], [0.169, 4.238, 1.871], [4.053, 9.285, 9.627], [8.263, 1.823, 5.567], [6.524, 1.105, 9.369], [8.247, 9.562, 3.688], [3.823, 0.867, 1.522], [8.493, 2.071, 1.859], [3.005, 6.22, 2.884], [8.408, 8.93, 0.322], [5.981, 9.814, 6.584], [0.222, 7.72, 3.169], [1.448, 9.466, 0.741], [3.574, 1.756, 7.547], [0.914, 2.028, 9.649]]}}, "run_times": ["melt and quench on the learned potential PET-MAD-S 1.6 (with VASP's single points, to correct its pressure), 6 runs (97 to 102 atoms): 1,837 to 4,571 s each on 16 vCPUs (AMD EPYC, Intel Xeon).", "r²SCAN+rVV10 relaxation in VASP, 6 runs (97 to 102 atoms): 300 to 658 s each on 16 vCPUs (AMD EPYC, Intel Xeon).", "r²SCAN response to a field in VASP, 4 runs (97 atoms): 769 to 2,959 s each on 16 vCPUs (AMD EPYC, Intel Xeon).", "r²SCAN+rVV10 force constants in VASP, 4 runs (97 atoms): 511 to 951 s each on 16 vCPUs (AMD EPYC, Intel Xeon).", "r²SCAN+rVV10 elastic constants in VASP, 6 runs (97 to 102 atoms): 827 to 1,745 s each on 16 vCPUs (AMD EPYC, Intel Xeon).", "HSE06 levels in VASP, 4 runs (97 atoms): 192 to 391 s each on 16 vCPUs (AMD EPYC, Intel Xeon).", "r²SCAN optical spectrum in VASP, 4 runs (97 atoms): 1,264 to 2,122 s each on 16 vCPUs (AMD EPYC, Intel Xeon)."]}